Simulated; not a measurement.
{"formula": "ScZrIr2Ga4", "space_group": "Amm2", "property": "Mössbauer parameters", "of": {"nucleus": "193Ir"}, "method": {"name": "r²SCAN", "program": "dft", "known_error": "These runs use's own PAW data, which differ from the ground state's."}, "notes": ["Spin–orbit coupling is left out, which can move the gradients at and beside Ir. In our tests it moved some heavy elements' by next to nothing, and Bi's in Bi₂Se₃ by over half."], "structure": {"cell": {"a": 6.498, "b": 4.213, "c": 9.728}, "sites": [["Sc", "2a", 0, 0, 0], ["Zr", "2b", 0.5, 0, 0.1694], ["Ir", "2a", 0, 0, 0.2884], ["Ir", "2b", 0.5, 0, 0.8831], ["Ga", "4c", 0.2002, 0, 0.7166], ["Ga", "4c", 0.2994, 0, 0.4553]], "relaxed_in": "r²SCAN", "starting_structure": "a calculated one from the Open Quantum Materials Database"}, "values": {"sites": {"Ir1": {"isomer_shift_mm_per_s": 0.39, "quadrupole_splitting_mm_per_s": 1.97, "Vzz_1e21_V_per_m2": 12.6, "asymmetry": 0.29, "Vzz_axis": "along a"}, "Ir2": {"isomer_shift_mm_per_s": 0.55, "quadrupole_splitting_mm_per_s": 3.31, "Vzz_1e21_V_per_m2": 20.9, "asymmetry": 0.4, "Vzz_axis": "along a"}}, "mean_isomer_shift_mm_per_s": 0.47}, "ground_state": {"method": "r²SCAN", "program": "dft", "energy_above_hull_meV_per_atom": 30, "magnetic_order": "none"}, "notes_on_the_results": {"notes": ["The parameters are for atoms at rest. Velocities are for the γ ray of 73 keV. The splitting has the sign of eQVzz, for the ground level's tabulated quadrupole moment Q of +751 mb (Stone, IAEA, INDC(NDS)-0833, 2021). A site's number counts its element's sites in the structure's order.", "By Löwdin's projections in the DFT code, Ir1's d orbitals hold 8.11 electrons, and dxy + dx²−y² − (dxz + dyz)/2 − dz² is +0.07, with z along the axis of Vzz; Ir2's d orbitals hold 8.08 electrons, and dxy + dx²−y² − (dxz + dyz)/2 − dz² is −0.01, with z along the axis of Vzz. These counts move charge from anions to cations, so they compare only between sites with like neighbours, and to about 0.03 electron. A positive imbalance makes Vzz more positive, but uneven p orbitals, which aren't counted, often outweigh it.", "The isomer shift is against Ir metal, from the density at the nucleus by a straight line that is fitted to the measured shifts of 7 sites. So few sites make the known error itself unsure, and five of them are complex ions, which we calculated in salts of our own choice."]}, "run_times": {"this_property": ["r²SCAN single point with electric field gradients (8 atoms, 3,240 k-points): 3.5 min on 4 vCPUs (Intel Xeon).", "r²SCAN single point with electric field gradients on a coarser k-mesh as a check (8 atoms, 1,350 k-points): 50 s on 4 vCPUs (Intel Xeon).", "r²SCAN single point (8 atoms, 750 k-points): 66 s on 4 vCPUs (AMD EPYC).", "Together these used 22 vCPU-minutes."]}}